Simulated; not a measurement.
{"molecule": "HfCl3(NH3)", "what": "The cross section and rate for the ionisation of amminetrichlorohafnium by electrons, with its polarisability, in the gas", "formula": "H3Cl3HfN", "ligands": {"NH3": "ammine"}, "about": "Each species is calculated as one molecule in vacuum, in its lowest form found. Molecules are chosen to fill series, and some have never been made.", "series": ["The ions of MCl3(NH3), in the gas", "The ions of HfClₙ(NH3), in the gas"], "method": {"structure": "The lowest form found of the neutral, a doublet, from starts that the learned potential OrbMol-v2 proposed. It was relaxed in ωB97X-D3(BJ), in PySCF.", "cross_section": "The binary-encounter-Bethe (BEB) model of Kim and Rudd (Phys. Rev. A 50, 3954), a formula with no fitted constant, on the binding and kinetic energies of Hartree–Fock orbitals from PySCF 2.15.1. Those are in def2-TZVP. The level with the largest share (99%) of the orbital that ωB97X-D3(BJ)'s ion lacks is moved to ωB97M-V's vertical ionisation energy, as is any that lies above that, and the others keep Hartree–Fock's energies, which are often too deep. The rates depend strongly on those levels, so they're rougher than the peak. It's the total over all the ions that a collision gives, but leaves out excitation followed by autoionisation. Orbitals of like energies are listed together. Atoms beyond Ne have that basis uncontracted, and SBKJC core potentials, after Huo and Kim (Chem. Phys. Lett. 319, 576). Ionisation from those cores is left out.", "on_G₀W₀'s_levels": "The same sum, on ωB97X-D3(BJ)'s orbitals in that basis, with their binding energies from PySCF's G₀W₀ (density-fitted, by analytic continuation), and with no level moved. Each estimates a band of the photoelectron spectrum, without spin–orbit coupling, though beyond about 20 eV a real band often breaks up into satellites. Levels that DFT puts deeper than 40 eV only keep DFT's energies, and are marked so. A level's make-up is Löwdin's, in the free atoms' orbitals. Each spin has levels of its own, which only roughly stand for the ion's multiplets.", "dipole_and_polarisability": "ωB97M-V without its VV10 term, in PySCF, with all electrons in x2c-TZVPPall and diffuse functions. The polarisability is the electronic part alone, from the dipole in small static fields."}, "checks_against_measurements": ["On 1 measured peak cross section of a transition metal's compound, BEB on Hartree–Fock's levels is off by 0.30 Å² (2.0%), but that is too few to judge. BEB on G₀W₀'s levels is off by 9.7%.", "The rates, and the cross sections away from the peak, aren't checked.", "On 23 measured first photoelectron bands of transition metals' compounds (mostly closed shells), G₀W₀ is off by a mean of 0.25 eV (2.6%) and at most 0.7 eV, which passes the limit of 5% that was set beforehand. Their deeper levels aren't checked.", "On 16 measured polarisabilities (of hydrides, halides, three metallocenes and OsO4), ωB97M-V is off by a mean of 0.31 Å³ (3.6%), which passes the limit of 6% that was set beforehand, as do its trends. It had no case like this one, so this counts as unchecked."], "vertical_ionisation_energy_eV": {"ωB97M-V": 6.85, "PBE0-D3(BJ)": 6.85, "r²SCAN-D4": 6.89, "B2GP-PLYP-D3(BJ)": 6.79, "CCSD(T)": 6.81}, "Hartree–Fock_orbitals_[binding_eV,kinetic_eV,electrons]": [[7.9, 29.2, 1, "moved to the ionisation energy"], [12.0, 23.4, 2], [12.2, 23.8, 2], [12.5, 22.3, 6], [12.8, 22.4, 2], [13.3, 25.4, 4], [14.1, 25.0, 2], [16.0, 38.1, 2], [19.9, 36.1, 4], [28.7, 15.6, 6], [33.9, 49.5, 2], [44.4, 44.3, 1], [45.7, 42.8, 4], [46.2, 42.7, 1], [82.2, 33.1, 2], [425.7, 601.8, 2]], "BEB_cross_section_Å²": {"8 eV": 0.201, "10 eV": 0.54, "12 eV": 0.823, "15 eV": 2.9, "20 eV": 6.85, "30 eV": 11.9, "50 eV": 15.8, "70 eV": 16.5, "100 eV": 15.9, "200 eV": 12.4, "500 eV": 7.15, "1000 eV": 4.31}, "its_peak": {"eV": 70, "Å²": 16.5}, "BEB_rate_coefficient_for_Maxwellian_electrons_m³_per_s": {"kT = 2 eV": {"value": 7.5e-16, "with_the_methods'_highest_and_lowest_ionisation_energies": [7.3e-16, 7.7e-16]}, "kT = 3 eV": {"value": 4.5e-15, "with_the_methods'_highest_and_lowest_ionisation_energies": [4.5e-15, 4.6e-15]}, "kT = 5 eV": {"value": 2.6e-14, "with_the_methods'_highest_and_lowest_ionisation_energies": [2.5e-14, 2.6e-14]}, "kT = 10 eV": {"value": 1.2e-13, "with_the_methods'_highest_and_lowest_ionisation_energies": [1.2e-13, 1.2e-13]}}, "on_G₀W₀'s_levels": {"G₀W₀_levels_[binding_eV,kinetic_eV,electrons,make-up]": [[6.8, 28.6, 1, "68% Hf 5d, 21% Hf 6s"], [11.4, 24.2, 4, "95% Cl 3p"], [11.8, 22.6, 6, "93% Cl 3p"], [12.1, 23.0, 2, "90% Cl 3p"], [12.4, 24.2, 2, "82% Cl 3p"], [12.5, 27.1, 2, "83% Cl 3p"], [13.1, 25.8, 2, "76% Cl 3p"], [14.6, 37.1, 2, "68% N 2p"], [18.8, 36.8, 4, "66% N 2p, 30% H 1s"], [24.1, 15.6, 6, "90% Cl 3s"], [29.9, 50.3, 2, "60% N 2s, 34% H 1s"], [41.3, 43.2, 3, "98% Hf 5p", "DFT's"], [41.8, 43.0, 3, "98% Hf 5p", "DFT's"], [73.8, 33.6, 2, "99% Hf 5s", "DFT's"], [394.3, 601.4, 2, "100% N 1s", "DFT's"]], "BEB_cross_section_Å²": {"8 eV": 0.227, "10 eV": 0.579, "12 eV": 1.06, "15 eV": 3.93, "20 eV": 8.34, "30 eV": 14.0, "50 eV": 18.1, "70 eV": 18.6, "100 eV": 17.7, "200 eV": 13.7, "500 eV": 7.83, "1000 eV": 4.7}, "its_peak": {"eV": 67, "Å²": 18.6}, "BEB_rate_coefficient_for_Maxwellian_electrons_m³_per_s": {"kT = 2 eV": 9.2e-16, "kT = 3 eV": 5.7e-15, "kT = 5 eV": 3.1e-14, "kT = 10 eV": 1.5e-13}, "agreement": "Its first level, at 6.76 eV, is 1% below ωB97M-V's vertical ionisation energy without its spin–orbit shift. Its peak is 13% above that on Hartree–Fock's levels, and its rate at kT = 3 eV is 25% above theirs."}, "in_ωB97M-V": {"dipole_moment_D": 5.69, "mean_polarisability_Å³": 14.9}, "atoms_in_ωB97X-D3(BJ)_Å": "Hf 0.000 0.000 0.000; Cl 1.206 -0.904 1.837; Cl -1.498 -0.883 -1.618; Cl -0.691 2.166 0.563; N 1.545 -1.300 -1.227; H 1.332 -2.285 -1.087; H 2.501 -1.152 -0.918; H 1.492 -1.119 -2.225", "run_times": ["ωB97X-D3(BJ) relaxations of a neutral species, with its vibrations, and its single points in four functionals and with spin–orbit coupling, and its ions at that structure, its Hartree–Fock orbitals and its dipole in small fields, in PySCF (8 atoms): 1,268 s on 8 vCPUs (AMD EPYC).", "ωB97X-D3(BJ) single points of a neutral and its cation, with the neutral's Hartree–Fock orbitals and G0W0 levels, in PySCF (8 atoms): 74 s on 4 vCPUs (AMD EPYC)."]}